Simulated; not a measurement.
{"formula": "C12H12N4S2", "space_group": "P2_1/c", "property": "Bader charges", "method": {"name": "r²SCAN+rVV10, with Bader's analysis of the density", "program": "our DFT code", "known_error": "In our tests on over 100 crystals, our DFT code's and VASP's mean charges of an element differed by 0.01 e in the median, and by about 0.3 e at most, in perchlorates, where our DFT code's match a calculation with all the electrons."}, "notes": ["Sites are numbered by element in the order of the structure's list, and are given only where an element's atoms differ by 0.05 e or more.", "A Bader charge is not an oxidation state: in a salt it's usually smaller, and in an alloy it also counts how the atoms share the space.", "Our own script averages the atoms' charges, and gives any maximum of the density on a bond between two like atoms of a non-metal or metalloid to those atoms.", "The remaining notes are on the crystal's structure and ground state.", "In a crystal of molecules, the gap in r²SCAN+rVV10 was typically 35 to 45% narrower than by G₀W₀ in our tests."], "caution": "The crystal's structure or ground state is in some doubt; see the notes after the results.", "values": {"mean_charges_e": {"C": 0.33, "H": 0.08, "N": -1.28, "S": 0.11}, "charges_of_unlike_sites_e": {"C1": -0.05, "C2": -0.08, "C3": 1.01, "C4": 0.56, "C5": -0.02, "C6": 0.56, "H1": 0.06, "H2": 0.07, "H3": 0.08, "H4": 0.12, "H5": 0.07, "H6": 0.07}, "mean_basin_volumes_Å3": {"C": 9.7, "H": 6.2, "N": 15.7, "S": 25.7}}, "structure": {"cell": {"a": 7.503, "b": 9.551, "c": 9.649, "beta": 117.94}, "sites": [["C", "4e", 0.0554, 0.0147, 0.4644], ["C", "4e", 0.2458, 0.5595, 0.9998], ["C", "4e", 0.2472, 0.5348, 0.7135], ["C", "4e", 0.2591, 0.0087, -0.0126], ["C", "4e", 0.2813, 0.151, 0.0208], ["C", "4e", 0.285, 0.1906, 0.1602], ["H", "4e", 0.0096, 0.0976, 0.3772], ["H", "4e", 0.2549, 0.5321, 0.3807], ["H", "4e", 0.2855, 0.6365, 0.0932], ["H", "4e", 0.2937, 0.2274, 0.9429], ["H", "4e", 0.3025, 0.2003, 0.6963], ["H", "4e", 0.3709, 0.0132, 0.5302], ["N", "4e", 0.2426, 0.5857, 0.5824], ["N", "4e", 0.2672, 0.0991, 0.2574], ["S", "4e", 0.2281, 0.6637, 0.8354]], "relaxed_in": "r²SCAN+rVV10", "starting_structure": "a measured one from the Crystallography Open Database"}, "ground_state": {"method": "r²SCAN+rVV10", "program": "our DFT code", "energy_above_hull_meV_per_atom": 248, "magnetic_order": "none"}, "notes_on_the_results": {"notes": ["The remaining notes are on the crystal's structure and ground state.", "Its volume ends 7% smaller than in the measured structure from which it began. The calculation leaves out thermal and zero-point expansion.", "Another structure of this formula, a measured one (COD 4510572) in space group P2_1/c too, made of separate C₆H₆N₂S molecules, lies 61 meV per atom below the crystal."]}, "run_times": {"this_property": ["Our DFT code, r²SCAN+rVV10 single point with Bader charges (60 atoms, 72 k-points): 26 s on 16 vCPUs (Intel Xeon)."]}}